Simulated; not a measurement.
{"formula": "Cs2AgTaS4", "space_group": "Fddd", "property": "orbital make-up of the electronic states", "method": {"name": "r²SCAN+rVV10, with Löwdin's projections of the states", "program": "our DFT code", "known_error": "In our tests on 61 crystals, our DFT code and VASP agreed within 0.05 eV on a centre and 1 point on a share nine times in ten, but another choice of orbitals often changes a share by 10 to 60% of itself, and typically moves a centre by 0.1 eV, or by 0.3 for an early metal's d and 0.7 for a metal's p."}, "notes": ["Our DFT code projects the states on free atoms' orbitals, made orthogonal by Löwdin's method, and our own script averages over energy, so counts and shares are approximate.", "A shell's centre is the mean energy of the middle 80% of its filled states, over all its element's atoms, and its marks are the means around their 10% and 90% points. Its count includes its share of the bonds, so a formally empty shell has one too.", "Energies are from the valence-band top, and states are counted down to −12 eV, or −17 for Cs 5p, Ta 5d and S 3p. A shell may have gaps between its marks, so its centre is a mean and needn't be a level. Weight in a distant band can pull a mark far out, and the centre too.", "The shares of the highest filled and the lowest empty state are means over any states that are degenerate with them. Those within 0.3 eV can differ, since a flatter band nearby can outweigh that state.", "The rest of the states lies in shells that aren't named, such as most elements' outer s, or in no orbital, as between the atoms. Most metals' empty p shells aren't projected on, so their neighbours' counts and shares take in part of that weight.", "The empty d shell of Cs isn't projected on, so the other atoms' shares take in part of that weight.", "These states are calculated without spin–orbit coupling, which would split Cs 5p and Ta 5d.", "The remaining notes are on the crystal's structure and ground state.", "r²SCAN+rVV10 puts Cu's and Ag's filled d levels too high, so such a compound's gap is typically 0.6 to 1.1 eV too narrow, and can close."], "structure": {"origin_choice": 2, "cell": {"a": 5.954, "b": 14.031, "c": 24.372}, "sites": [["Cs", "16g", 0.125, 0.125, 0.4452], ["Ag", "8a", 0.125, 0.125, 0.125], ["Ta", "8b", 0.125, 0.125, 0.625], ["S", "32h", 0.0907, 0.2789, 0.9297]], "relaxed_in": "r²SCAN+rVV10", "starting_structure": "a measured one from the Crystallography Open Database"}, "values": {"filled_shells": {"Cs 5p": {"electrons_per_atom": 6.0, "centre_eV": -7.71, "lower_mark_eV": -7.9, "upper_mark_eV": -7.5}, "Ag 4d": {"electrons_per_atom": 9.8, "centre_eV": -3.33, "lower_mark_eV": -4.2, "upper_mark_eV": -1.2}, "Ta 5d": {"electrons_per_atom": 3.7, "centre_eV": null, "lower_mark_eV": null, "upper_mark_eV": -1.7}, "S 3p": {"electrons_per_atom": 4.8, "centre_eV": -1.98, "lower_mark_eV": -3.8, "upper_mark_eV": -0.4}}, "shares_within_0.3_eV_of_the_valence_band_top_percent": {"S 3p": 80, "Ag 4d": 17, "Ta 5d": 1, "the rest": 3}, "shares_within_0.3_eV_of_the_conduction_band_bottom_percent": {"Ta 5d": 54, "S 3p": 28, "Ag 4d": 2, "the rest": 16}, "shares_of_the_highest_filled_state_percent": {"S 3p": 81, "Ag 4d": 16, "the rest": 2}, "shares_of_the_lowest_empty_state_percent": {"Ta 5d": 49, "S 3p": 20, "the rest": 30}}, "ground_state": {"method": "r²SCAN+rVV10", "program": "our DFT code", "energy_above_hull_meV_per_atom": 0, "magnetic_order": "none"}, "notes_on_the_results": {"notes": ["Part of Ta 5d lies far down, among the s bands, which pull its lower mark down to −9.1 eV, and can pull its centre too, which comes out at −2.90 eV, so neither is given as a value.", "The highest energy at which Cs 5p holds most of the states is −7.51 eV, and the next band begins 2.70 eV above that."]}, "run_times": {"this_property": ["Our DFT code, r²SCAN+rVV10 single point with density of states (16 atoms, 5×5×5 k-mesh, 11×11×11 k-mesh for the density of states): 74 s on 16 vCPUs (AMD EPYC)."]}}